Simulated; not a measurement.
{"formula": "Zn2In2S5", "space_group": "R3m", "property": "Seebeck coefficient against doping and temperature", "of": {"carriers": "holes"}, "method": {"name": "Boltzmann equation at a constant relaxation time, on HSE06's bands with spin–orbit coupling, as our own script fitted them to its levels and r²SCAN's", "program": "The DFT code and BoltzTraP2 26.3.1", "known_error": "In our tests on 16 doped crystals with gaps under 1 eV in r²SCAN, it missed 66 measured coefficients by 20 μV/K in the median, and nine in ten by under 70. Our checks add no k-points between the lines that a note describes, so a value can occasionally be off by several times what they show, above all where many bands cross near an edge, as in a supercell."}, "notes": ["Each mass is that of one parabolic band with as many holes and the same conductivity or Seebeck coefficient. Those are of the holes alone, and count the undoped crystal's own among them.", "While one sign of carrier conducts, the coefficient depends on how the relaxation time changes with energy, and not on its length. The second set of values has scattering in proportion to the density of states, which in doped crystals missed measurements by more, nearly always falling short, and sometimes had the wrong sign.", "The highest power factor is sought among the dopings of 10¹⁷ to 10²¹ per cm³ that give the coefficient the carriers' own sign, and leave the Fermi level within 0.5 eV of the gap.", "Doping only moves the Fermi level in the static crystal's bands, which is crude at 10²¹ per cm³. Phonon drag and polarons are left out, and whether the crystal can be so doped or so heated isn't calculated."], "caution": "Some of these results are doubtful; see the notes after them.", "values": {"net_doping_per_cm3": [1e+18, 1e+19, 1e+20, 1e+21], "seebeck_coefficient_microvolt_per_K": {"300 K": [526, 331, 155, 19], "600 K": [608, 411, 216, 37], "900 K": [450, 445, 249, 62]}, "seebeck_coefficient_with_scattering_by_density_of_states_microvolt_per_K": {"300 K": [480, 287, 132, 10], "600 K": [578, 386, 198, 15], "900 K": [-186, 402, 230, 28]}, "seebeck_coefficient_by_axis_microvolt_per_K": {"a": {"300 K": [526, 331, 155, 19], "600 K": [608, 410, 216, 37], "900 K": [506, 445, 249, 61]}, "c": {"300 K": [null, null, null, null], "600 K": [null, null, null, null], "900 K": [-657, null, null, null]}}, "conductivity_over_relaxation_time_1e18_per_ohm_m_s": {"300 K": [0.029, 0.29, 2.8, 28], "600 K": [0.029, 0.29, 2.9, 26], "900 K": [0.034, 0.28, 2.8, 23]}, "conductivity_over_relaxation_time_by_axis_1e18_per_ohm_m_s": {"a": {"300 K": [0.044, 0.44, 4.2, 41], "600 K": [0.043, 0.43, 4.3, 38], "900 K": [0.049, 0.42, 4.2, 34]}, "c": {"300 K": [null, null, null, null], "600 K": [null, null, null, null], "900 K": [0.0049, null, null, null]}}, "undoped_seebeck_coefficient_microvolt_per_K": {"600 K": -429, "900 K": -270}, "undoped_seebeck_coefficient_with_scattering_by_density_of_states_microvolt_per_K": {"600 K": -707, "900 K": -470}, "undoped_seebeck_coefficient_by_axis_microvolt_per_K": {"a": {"600 K": -289, "900 K": -173}, "c": {"600 K": -793, "900 K": -551}}, "undoped_conductivity_over_relaxation_time_1e18_per_ohm_m_s": {"600 K": 0.0011, "900 K": 0.029}, "undoped_conductivity_over_relaxation_time_by_axis_1e18_per_ohm_m_s": {"a": {"600 K": 0.0012, "900 K": 0.032}, "c": {"600 K": 0.00093, "900 K": 0.022}}, "undoped_carriers_of_each_sign_per_cm3": {"600 K": 7900000000000000.0, "900 K": 2.3e+17}, "fermi_level_below_the_valence_band_top_eV": {"300 K": [-0.1, -0.04, 0.04, 0.32], "600 K": [-0.24, -0.12, 0.01, 0.31], "900 K": [-0.4, -0.23, -0.04, 0.28]}, "conductivity_mass_in_electron_masses": {"300 K": [0.96, 0.97, 1.0, 1.0], "600 K": [0.98, 0.98, 0.98, 1.1], "900 K": [1.0, 1.0, 1.0, 1.2]}, "seebeck_mass_in_electron_masses": {"300 K": [1.3, 1.3, 1.4, 0.65], "600 K": [1.2, 1.2, 1.2, 0.62], "900 K": [1.1, 1.1, 1.0, 0.71]}, "highest_power_factor_over_relaxation_time_1e10_W_per_m_K2_s": {"300 K": 6.9, "600 K": 14, "900 K": 20}, "doping_at_that_power_factor_per_cm3": {"300 K": 1e+20, "600 K": 2e+20, "900 K": 2e+20}, "seebeck_coefficient_at_that_power_factor_microvolt_per_K": {"300 K": 138, "600 K": 165, "900 K": 174}, "gap_of_these_bands_eV": 0.85}, "structure": {"cell": {"a": 3.864, "c": 45.492}, "sites": [["Zn", "3a", 0, 0, 0], ["Zn", "3a", 0, 0, 0.1691], ["In", "3a", 0, 0, 0.407], ["In", "3a", 0, 0, 0.585], ["S", "3a", 0, 0, 0.0961], ["S", "3a", 0, 0, 0.2233], ["S", "3a", 0, 0, 0.3522], ["S", "3a", 0, 0, 0.4886], ["S", "3a", 0, 0, 0.951]], "relaxed_in": "r²SCAN+rVV10", "starting_structure": "a calculated one from the Materials Project"}, "ground_state": {"method": "r²SCAN+rVV10", "program": "dft", "energy_above_hull_meV_per_atom": 86, "magnetic_order": "none"}, "notes_on_the_results": {"notes": ["The bands are r²SCAN's, corrected by a fit to HSE06's own levels at 46 k-points. Near the edges the fit misses a point that is left out of it by about 1 meV, on average.", "The bands have a gap of 0.85 eV, against a gap of 0.37 eV in r²SCAN with spin–orbit coupling.", "The sums count the calculated bands' states within 1.2 eV of the band edges, with BoltzTraP2's limit on the Fermi function's argument (fd._FD_XMAX) set to 60. For the second set, our script finds the mean squared velocity at each energy in bins of 0.005 meV, on up to eight randomly shifted k-meshes.", "BoltzTraP2 interpolated the bands from 268 k-points that symmetry leaves distinct, and misses further points near the edges by about 1 meV. The crystal's lattice planes lie up to 15.2 Å apart, so each k-point near a band edge was put on a line of 16 across the zone, at right angles to those planes. As a check, the sums were repeated with lines of half as many, and with a Fourier series that is smoother from one line to the next, each time with other random shifts. That changes the given tables of Seebeck coefficients and conductivities by 5% or less, with a coefficient's size taken as at least 86 μV/K and at most 500. Any that it changes by over 5%, or doesn't give, is null, as is an axis's coefficient wherever its conductivity is. So is any mass or power factor that rests on one, or itself changes by over 10%, or whose best doping isn't settled. The values along an axis are null wherever it conducts under 2% as well as the best, since the fit's errors of a few meV can exceed the bands' own dispersion along it.", "The undoped crystal's own electrons and holes change the coefficient by 10 μV/K or more up to 10¹⁸ per cm³ at 900 K, and the second set's often at heavier doping and lower temperature too. Those values hang on the gap, and on giving electrons and holes the same relaxation time.", "The undoped values hang on the gap, and the coefficient above all on the assumption that electrons and holes have the same relaxation time. At 600 K they hold only for a perfect crystal, since a real one's defects can outnumber so few carriers. At 300 K so few carriers cross the gap that they aren't given.", "The values without an axis are for grains of all orientations side by side. It can conduct under 5% as well along c as it does at best, so the coefficient there is of little use, and a few carriers of the other sign can set it.", "The remaining notes are on the crystal's structure and ground state.", "In r²SCAN+rVV10, a gap as narrow as this crystal's is often half the real one, or less."]}, "run_times": {"this_property": ["r²SCAN single point, 2 runs (9 atoms): 4 s (64 k-points) and 8 s (200 k-points) on 4 vCPUs (AMD EPYC).", "r²SCAN single point with band energies, 2 runs (9 atoms, 128 k-points): 7 s (bands at 13 k-points) and 14 s (bands at 88 k-points) on 4 vCPUs (AMD EPYC).", "r²SCAN+SOC single point with band energies, 5 runs (9 atoms, 121 k-points): from 8 s (bands at 3 k-points) to 17 s (bands at 35 k-points) on 16 vCPUs (AMD EPYC), summing to 64 s.", "Gaussian-process model of a hybrid's correction to the bands, 3 runs: 1 to 2 s each on 4 vCPUs (AMD EPYC), summing to 4 s.", "HSE06+SOC single point with band energies, 2 runs (9 atoms, 25 k-points, light settings): 3.0 min (bands at 23 k-points) and 3.0 min (bands at 18 k-points) on 16 vCPUs (AMD EPYC).", "r²SCAN+SOC single point with band energies, 2 runs (9 atoms, 121 k-points): 48 s (bands at 96 k-points) and 59 s (bands at 97 k-points) on 16 vCPUs (Intel Xeon).", "BoltzTraP2, band interpolation and Boltzmann transport, 3 runs (9 atoms, 10 bands): from 17 s (140 irreducible k-points) to 30 s (268 irreducible k-points) on 4 vCPUs (AMD EPYC), summing to 70 s.", "Together these used 2.5 vCPU-hours."]}}